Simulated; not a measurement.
{"subject": "cubic BN with Si on 1.56% of the N sites (1.3×10²¹ cm⁻³)", "series": ["Dopants on 1.56% of the N sites of cubic BN (1.3×10²¹ cm⁻³)", "Si on N in cubic BN"], "host": {"name": "cubic BN", "space_group": "F-43m", "conventional_vectors_ang": {"a": [3.61, 0.0, 0.0], "b": [0.0, 3.61, 0.0], "c": [0.0, 0.0, 3.61]}, "about": "Its lattice was relaxed beforehand in our DFT code, with r²SCAN.", "conduction_edge_at": "X", "valence_edge_at": "Γ"}, "cell": {"about": "One neutral dopant in a periodic cell with the undoped lattice, so the dopants form an ordered array, all of them substitutional, with no pairs, clusters or compensating defects. It doesn't show whether so much can be dissolved, or how much of it would be active in a real sample. In particular, one neutral dopant can't form a negative DX centre by taking another's electron.", "formula": "B64N63Si", "nearest_dopants_apart_ang": 10.2, "vectors_ang": [[0.0, 7.219, 7.219], [7.219, 0.0, 7.219], [7.219, 7.219, 0.0]]}, "structure": {"method": "r²SCAN in VASP 6.6.1 (our patched build), on a k-mesh of 3×3×3, through Γ, with our own optimiser. PBEsol first relaxed 6 starts with no symmetry in a cell of 64 atoms: the dopant on its site, with its neighbours moved out or in, with a bond broken in either of two ways, and shaken. r²SCAN then relaxed the lowest few there, each with the symmetry that it nearly had, and the best once more with no symmetry and a bond stretched. The lowest, and up to three others that might be lower at this concentration, were then relaxed in this cell. A form with less symmetry is taken only if it's lower by about 0.03 eV. In r²SCAN, a dopant whose valence differs from the replaced atom's began with a moment, and unless one is given lost it, or was lower without it. A hybrid's own relaxation, which wasn't run, might trap a carrier that this leaves free.", "site": "N site, beside 4 B", "point_group": "3m", "keeps_the_site's_symmetry": false, "dopant's_move_ang": 0.05, "bonds_ang": ["B 1.785", "B 1.785", "B 1.785", "B 1.885"], "moment_bohr_magnetons": 1.0, "the_replaced_atom's_bonds_ang": ["B 1.563", "B 1.563", "B 1.563", "B 1.563"], "atoms_near_the_dopant_ang": ["Si 0.000 0.000 0.000", "B -0.996 0.996 1.095", "B -0.996 -1.096 -0.996", "B 1.095 0.996 -0.996", "B 1.088 -1.088 1.088", "N -1.818 -0.034 -1.818", "N 0.034 1.818 -1.818", "N -1.818 1.818 0.034", "N 1.857 -0.023 1.857", "N 0.023 -1.857 1.857", "N 1.857 -1.857 0.023", "N 1.892 1.835 0.021", "N -1.835 -1.892 0.021", "N 0.021 1.835 1.892", "N -1.835 -0.021 1.892", "N 0.021 -1.892 -1.835", "N 1.892 -0.021 -1.835", "B -2.688 0.874 -0.874", "B -0.874 2.688 -0.874", "B -0.874 0.874 -2.688", "B 0.934 2.693 0.934", "B -2.693 -0.934 0.934", "B 0.934 -0.934 -2.693", "B 0.922 0.890 2.750", "B -0.890 -0.922 2.750", "B 0.922 -2.750 -0.890", "B 2.750 -0.922 -0.890", "B 2.750 0.890 0.922", "B -0.890 -2.750 0.922", "N 0.028 3.585 0.028", "N -3.585 -0.028 0.028", "N 0.028 -0.028 -3.585", "N 0.024 -0.024 3.640", "N 3.640 -0.024 0.024", "N 0.024 -3.640 0.024", "B -2.698 2.698 0.930", "B -2.698 -0.930 -2.698", "B 0.930 2.698 -2.698", "B -0.873 2.705 2.758", "B -2.705 0.873 2.758", "B -0.873 -2.758 -2.705", "B 2.758 0.873 -2.705", "B 2.758 2.705 -0.873", "B -2.705 -2.758 -0.873", "B 2.754 -2.754 0.929", "B 2.754 -0.929 2.754", "B 0.929 -2.754 2.754"], "other_forms": [{"energy_over_it_eV": 0.14, "site": "N site, beside 4 B", "point_group": "-43m", "keeps_the_site's_symmetry": true, "dopant's_move_ang": 0.0, "bonds_ang": ["B 1.806", "B 1.806", "B 1.806", "B 1.806"], "moment_bohr_magnetons": 1.0}], "notes": ["Another site or form lies close, and the other methods might prefer it."]}, "lattice_strain": {"method": "r²SCAN in VASP 6.6.1 (our patched build): the doped cell's stress, less the undoped cell's and corrected for the plane waves' cutoff and the forces left on its atoms, over the host's stiffness. This is the strain that would free the cell, to first order, averaged over the dopant's orientations. It includes the free carriers' own effect. The bands below are at the undoped lattice, and the gap's further change is the undoped host's under this strain, in r²SCAN.", "known_error": "Against measured lattices, for 17 dopants in Si, Ge, diamond, GaAs, GaSb and two oxides, the median error in the strain over the dopants' density was 0.25 Å³, or 9%, with every sign right, which passed our check. In those oxides, Nb's in SrTiO₃ was 1% too large, and Sn's in In₂O₃ 37% too small. It has no layered host.", "mean_linear_strain_percent": 0.553, "linear_strain_over_the_dopants'_density_ang3": 4.16, "gap's_further_change_eV": -0.022}, "bands": {"method": "Each method is a self-consistent run in VASP 6.6.1 (our patched build) on the structure above, with a Gaussian smearing of 0.08 eV and no spin–orbit coupling. Our own script unfolds its orbitals by projecting them on the host's Bloch states. A doped cell's band edge is where most of the weight of the host's edge state has gone, so the dopant's own states may lie in the gap beyond it. Where the dopant splits degenerate states, an edge or valley is the mean of those that fold onto one k-point of the cell. Changes are from the same cell with no dopant, and an edge's own shift is against the mean potential at the cores of the host's atoms beyond the dopant's neighbours. A share on an atom is that of the weight within all the atoms' spheres. Carriers count as free where over half of their orbital (or 35%, if that gives a whole number of them) lies on the host's few states nearest the edge, or nearly all on its nearest dozen, and the edge itself holds some. Two filled orbitals that share one such state evenly count as one. The plane waves reach 430 eV, with the PAW files B_GW, N_GW and Si_GW. The array folds host states near the valence edge onto each other, and the dopant's self-consistent potential mixes them. The scattering potential is the root-mean-square matrix element between those that first become nearly level, about 0.30 eV from the edge and 0.75 Å⁻¹ apart, times the cell's volume. Where a second band is nearly level at the same wavevector, the mean includes the element with it too, which may be zero by symmetry. In the Born approximation the rate of scattering between them goes as its square. It isn't a mobility, and says nothing of scattering between other states. It's left out where the dopant mixes them strongly with further levels. Levels are from the doped cell's valence edge, and their ranges are over the k-points that were run. The dopant's own are the states with over a quarter of their weight on it, within the energies that were looked at.", "known_error": "Which of a dopant's carriers are bound, and its own levels, weren't checked against measurements, and one dopant in a cell can't be a mixture of charge states. Mo on 6.25% of In₂O₃'s In sites has no free electrons here in HSE06, though measured Mo-doped films have 2 to 5×10²⁰ cm⁻³. In our tests on F in ZnO and Al in Si, a cutoff of 620 eV with finer grids moved the meta-GGAs' change of gap, Fermi level and mass by at most 1%. For Al in 54 atoms of Si, a finer k-mesh moved HSE06's by 3%, 1% and under 1%. The array's shape matters. For 147 dopants in two shapes of cell, scaled to one concentration, r²SCAN's change of gap differed by a median of 0.012 eV (28% of it), and for one in ten by over 0.04 eV, or more than its own size.", "HSE06, a screened hybrid": {"k_mesh": "2×2×2, through Γ", "spin": "It was started with a moment, and the array's moments are all parallel. An edge's level is the two spins' mean.", "outcome": "It gives no free carriers.", "moment_bohr_magnetons": {"cell": 1.0, "in_the_dopant's_sphere": 0.21, "in_its_neighbours'": 0.29}, "undoped_gap_eV": 5.786, "gap_change_eV": 0.178, "conduction_edge": {"shift_eV": -0.004, "weight_kept_percent": 98, "on_the_dopant_percent": 2.1, "minority_spin_over_majority_eV": 0.018}, "valence_edge": {"shift_eV": -0.181, "weight_kept_percent": 82, "on_the_dopant_percent": 1.1, "split_in_the_majority_spin_between": [{"shift_eV": -0.196, "weight_percent": 82}, {"shift_eV": 1.653, "weight_percent": 9}], "minority_spin_over_majority_eV": 0.029}, "gap_between_the_cell's_filled_and_empty_bands_at_the_k_points_run_eV": 1.177, "valence_band_at_the_level_that_one_hole_for_each_dopant_would_reach": {"slope_over_the_undoped_band's": 0.83, "at_each_pair_of_k_points": [0.83, 0.82, 0.83, 0.85], "with_only_the_seven_nearest_put_down_to_the_array": 0.84, "with_the_array's_own_slowing": 0.73, "weight_kept_percent": 82, "on_the_dopant_percent": 0.9, "mostly_in_its_shell": "p", "on_the_replaced_atom_when_undoped_percent": 1.3}, "scattering_potential_for_holes_eV_ang3": 16.0, "impurity_bands_in_the_gap": [{"spin": "majority", "range_at_its_few_k_points_eV": [1.0, 1.58], "on_the_dopant_percent": 26, "on_its_neighbours_percent": 32, "can_hold_electrons": 1}, {"spin": "majority", "range_at_its_few_k_points_eV": [1.51, 1.83], "on_the_dopant_percent": 25, "on_its_neighbours_percent": 31, "can_hold_electrons": 2}, {"spin": "minority", "range_at_its_few_k_points_eV": [1.51, 1.97], "on_the_dopant_percent": 27, "on_its_neighbours_percent": 33, "can_hold_electrons": 2}, {"spin": "minority", "range_at_its_few_k_points_eV": [3.15, 3.64], "on_the_dopant_percent": 28, "on_its_neighbours_percent": 34, "can_hold_electrons": 1}], "dopant's_own_levels": [{"shell": "p", "spin": "majority", "range_at_its_few_k_points_eV": [1.53, 1.83], "on_the_dopant_percent": 26}, {"shell": "p", "spin": "minority", "range_at_its_few_k_points_eV": [1.51, 1.97], "on_the_dopant_percent": 27}, {"shell": "p", "spin": "minority", "range_at_its_few_k_points_eV": [3.15, 3.64], "on_the_dopant_percent": 28}], "energies_looked_at_eV": [-1.2, 9.5], "notes": ["The cell's own gap is narrower than that between these edges, since other states lie between them.", "Its k-mesh is too coarse to give a wide band's mean level or filling, and may part one such band into several entries."]}, "r²SCAN, a meta-GGA": {"k_mesh": "3×3×3, through Γ", "spin": "It was started with a moment, and the array's moments are all parallel. An edge's level is the two spins' mean.", "outcome": "It gives no free carriers.", "moment_bohr_magnetons": {"cell": 1.0, "in_the_dopant's_sphere": 0.21, "in_its_neighbours'": 0.29}, "undoped_gap_eV": 4.991, "gap_change_eV": 0.177, "conduction_edge": {"shift_eV": -0.001, "weight_kept_percent": 98, "on_the_dopant_percent": 2.1, "minority_spin_over_majority_eV": 0.022}, "valence_edge": {"shift_eV": -0.177, "weight_kept_percent": 82, "on_the_dopant_percent": 1.1, "split_in_the_majority_spin_between": [{"shift_eV": -0.19, "weight_percent": 82}, {"shift_eV": 1.607, "weight_percent": 9}], "minority_spin_over_majority_eV": 0.026}, "gap_between_the_cell's_filled_and_empty_bands_at_the_k_points_run_eV": 0.51, "valence_band_at_the_level_that_one_hole_for_each_dopant_would_reach": {"slope_over_the_undoped_band's": 0.83, "at_each_pair_of_k_points": [0.82, 0.81, 0.82, 0.85], "with_only_the_seven_nearest_put_down_to_the_array": 0.84, "with_the_array's_own_slowing": 0.72, "weight_kept_percent": 82, "on_the_dopant_percent": 0.9, "mostly_in_its_shell": "p", "on_the_replaced_atom_when_undoped_percent": 1.3}, "scattering_potential_for_holes_eV_ang3": 15.0, "impurity_bands_in_the_gap": [{"spin": "majority", "mean_eV": 1.21, "range_eV": [0.96, 1.5], "filled_percent": 100, "on_the_dopant_percent": 24, "on_its_neighbours_percent": 31, "can_hold_electrons": 1}, {"spin": "majority", "mean_eV": 1.59, "range_eV": [1.45, 1.78], "filled_percent": 100, "on_the_dopant_percent": 26, "on_its_neighbours_percent": 31, "can_hold_electrons": 2}, {"spin": "minority", "mean_eV": 1.68, "range_eV": [1.49, 1.9], "filled_percent": 100, "on_the_dopant_percent": 27, "on_its_neighbours_percent": 32, "can_hold_electrons": 2}, {"spin": "minority", "mean_eV": 2.65, "range_eV": [2.41, 2.87], "filled_percent": 0, "on_the_dopant_percent": 27, "on_its_neighbours_percent": 33, "can_hold_electrons": 1}], "dopant's_own_levels": [{"shell": "p", "lies": "in the gap", "spin": "majority", "mean_eV": 1.6, "range_eV": [1.45, 1.78], "filled_percent": 100, "on_the_dopant_percent": 26}, {"shell": "p", "lies": "in the gap", "spin": "minority", "mean_eV": 1.67, "range_eV": [1.49, 1.9], "filled_percent": 100, "on_the_dopant_percent": 27}, {"shell": "p", "lies": "in the gap", "spin": "minority", "mean_eV": 2.65, "range_eV": [2.51, 2.87], "filled_percent": 0, "on_the_dopant_percent": 27}], "energies_looked_at_eV": [-1.1, 8.7], "notes": ["The cell's own gap is narrower than that between these edges, since other states lie between them."]}, "TASK, a meta-GGA made for band gaps": {"k_mesh": "3×3×3, through Γ", "spin": "It was started with a moment, and the array's moments are all parallel. An edge's level is the two spins' mean.", "outcome": "It gives no free carriers.", "moment_bohr_magnetons": {"cell": 1.0, "in_the_dopant's_sphere": 0.22, "in_its_neighbours'": 0.29}, "undoped_gap_eV": 5.445, "gap_change_eV": 0.172, "conduction_edge": {"shift_eV": -0.006, "weight_kept_percent": 98, "on_the_dopant_percent": 2.2, "minority_spin_over_majority_eV": 0.028}, "valence_edge": {"shift_eV": -0.178, "weight_kept_percent": 82, "on_the_dopant_percent": 1.1, "split_in_the_majority_spin_between": [{"shift_eV": -0.192, "weight_percent": 82}, {"shift_eV": 1.704, "weight_percent": 9}], "minority_spin_over_majority_eV": 0.028}, "gap_between_the_cell's_filled_and_empty_bands_at_the_k_points_run_eV": 0.506, "valence_band_at_the_level_that_one_hole_for_each_dopant_would_reach": {"slope_over_the_undoped_band's": 0.82, "at_each_pair_of_k_points": [0.82, 0.81, 0.82, 0.84], "with_only_the_seven_nearest_put_down_to_the_array": 0.83, "with_the_array's_own_slowing": 0.72, "weight_kept_percent": 81, "on_the_dopant_percent": 0.9, "mostly_in_its_shell": "p", "on_the_replaced_atom_when_undoped_percent": 1.3}, "scattering_potential_for_holes_eV_ang3": 16.0, "impurity_bands_in_the_gap": [{"spin": "majority", "mean_eV": 1.34, "range_eV": [1.11, 1.68], "filled_percent": 100, "on_the_dopant_percent": 25, "on_its_neighbours_percent": 31, "can_hold_electrons": 1}, {"spin": "majority", "mean_eV": 1.69, "range_eV": [1.55, 1.88], "filled_percent": 100, "on_the_dopant_percent": 26, "on_its_neighbours_percent": 29, "can_hold_electrons": 2}, {"spin": "minority", "mean_eV": 1.81, "range_eV": [1.61, 2.04], "filled_percent": 100, "on_the_dopant_percent": 27, "on_its_neighbours_percent": 32, "can_hold_electrons": 2}, {"spin": "minority", "mean_eV": 2.81, "range_eV": [2.55, 3.03], "filled_percent": 0, "on_the_dopant_percent": 27, "on_its_neighbours_percent": 32, "can_hold_electrons": 1}], "dopant's_own_levels": [{"shell": "p", "lies": "in the gap", "spin": "majority", "mean_eV": 1.63, "range_eV": [1.32, 1.88], "filled_percent": 100, "on_the_dopant_percent": 26}, {"shell": "p", "lies": "in the gap", "spin": "minority", "mean_eV": 1.8, "range_eV": [1.61, 2.04], "filled_percent": 100, "on_the_dopant_percent": 27}, {"shell": "p", "lies": "in the gap", "spin": "minority", "mean_eV": 2.81, "range_eV": [2.65, 3.03], "filled_percent": 0, "on_the_dopant_percent": 27}], "energies_looked_at_eV": [-1.1, 9.1], "notes": ["The cell's own gap is narrower than that between these edges, since other states lie between them."]}, "LAK, a meta-GGA made for gaps and bonding": {"k_mesh": "3×3×3, through Γ", "spin": "It was started with a moment, and the array's moments are all parallel. An edge's level is the two spins' mean.", "outcome": "It gives no free carriers.", "moment_bohr_magnetons": {"cell": 1.0, "in_the_dopant's_sphere": 0.22, "in_its_neighbours'": 0.29}, "undoped_gap_eV": 5.527, "gap_change_eV": 0.166, "conduction_edge": {"shift_eV": -0.014, "weight_kept_percent": 98, "on_the_dopant_percent": 2.1, "minority_spin_over_majority_eV": 0.026}, "valence_edge": {"shift_eV": -0.18, "weight_kept_percent": 82, "on_the_dopant_percent": 1.2, "split_in_the_majority_spin_between": [{"shift_eV": -0.194, "weight_percent": 82}, {"shift_eV": 1.635, "weight_percent": 9}], "minority_spin_over_majority_eV": 0.027}, "gap_between_the_cell's_filled_and_empty_bands_at_the_k_points_run_eV": 0.527, "valence_band_at_the_level_that_one_hole_for_each_dopant_would_reach": {"slope_over_the_undoped_band's": 0.82, "at_each_pair_of_k_points": [0.82, 0.81, 0.82, 0.84], "with_only_the_seven_nearest_put_down_to_the_array": 0.83, "with_the_array's_own_slowing": 0.72, "weight_kept_percent": 82, "on_the_dopant_percent": 0.9, "mostly_in_its_shell": "p", "on_the_replaced_atom_when_undoped_percent": 1.3}, "scattering_potential_for_holes_eV_ang3": 16.0, "impurity_bands_in_the_gap": [{"spin": "majority", "mean_eV": 1.25, "range_eV": [1.0, 1.54], "filled_percent": 100, "on_the_dopant_percent": 24, "on_its_neighbours_percent": 31, "can_hold_electrons": 1}, {"spin": "majority", "mean_eV": 1.62, "range_eV": [1.49, 1.81], "filled_percent": 100, "on_the_dopant_percent": 26, "on_its_neighbours_percent": 31, "can_hold_electrons": 2}, {"spin": "minority", "mean_eV": 1.72, "range_eV": [1.54, 1.94], "filled_percent": 100, "on_the_dopant_percent": 27, "on_its_neighbours_percent": 33, "can_hold_electrons": 2}, {"spin": "minority", "mean_eV": 2.7, "range_eV": [2.47, 2.91], "filled_percent": 0, "on_the_dopant_percent": 27, "on_its_neighbours_percent": 33, "can_hold_electrons": 1}], "dopant's_own_levels": [{"shell": "p", "lies": "in the gap", "spin": "majority", "mean_eV": 1.63, "range_eV": [1.49, 1.81], "filled_percent": 100, "on_the_dopant_percent": 26}, {"shell": "p", "lies": "in the gap", "spin": "minority", "mean_eV": 1.72, "range_eV": [1.54, 1.94], "filled_percent": 100, "on_the_dopant_percent": 27}, {"shell": "p", "lies": "in the gap", "spin": "minority", "mean_eV": 2.7, "range_eV": [2.56, 2.91], "filled_percent": 0, "on_the_dopant_percent": 27}], "energies_looked_at_eV": [-1.1, 9.2], "notes": ["The cell's own gap is narrower than that between these edges, since other states lie between them."]}, "agreement": "The methods agree on the number of free carriers. At the undoped lattice the gap widens in HSE06, r²SCAN, TASK and LAK."}, "run_times": ["PBEsol relaxation of a doped cell in VASP, 6 runs (64 atoms): 115 to 281 s each on 8 vCPUs (AMD EPYC, Intel Xeon).", "r²SCAN relaxation of a doped cell in VASP (64 atoms): 368 s on 8 vCPUs (AMD EPYC).", "r²SCAN relaxation of a doped cell in VASP, 3 runs (64 to 128 atoms): 629 to 2,054 s each on 32 vCPUs (Intel Xeon).", "r²SCAN relaxation of a doped cell in VASP (64 atoms): 182 s on 16 vCPUs (AMD EPYC).", "r²SCAN bands of the doped cell in VASP (128 atoms): 700 s on 32 vCPUs (AMD EPYC).", "r²SCAN bands of the undoped cell in VASP (128 atoms): 420 s on 32 vCPUs (AMD EPYC).", "TASK bands of the doped cell in VASP (128 atoms): 1,001 s on 32 vCPUs (AMD EPYC).", "TASK bands of the undoped cell in VASP (128 atoms): 553 s on 32 vCPUs (Intel Xeon).", "LAK bands of the doped cell in VASP (128 atoms): 688 s on 32 vCPUs (Intel Xeon).", "LAK bands of the undoped cell in VASP (128 atoms): 364 s on 32 vCPUs (AMD EPYC).", "HSE06 bands of the doped cell in VASP (128 atoms): 8,949 s on 32 vCPUs (Intel Xeon).", "HSE06 bands of the undoped cell in VASP (128 atoms): 5,650 s on 32 vCPUs (AMD EPYC).", "r²SCAN stress of the doped cell in VASP (128 atoms): 1,028 s on 16 vCPUs (AMD EPYC).", "r²SCAN stress of the undoped cell in VASP (128 atoms): 517 s on 16 vCPUs (AMD EPYC)."]}